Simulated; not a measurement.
{"formula": "IrSbAs", "space_group": "P2_1/c", "property": "point defect", "of": {"defect": "Te on As's site"}, "method": {"name": "r²SCAN supercell at one k-point, searched from several starting structures in PBEsol, corrected for its size, and set against HSE06's band edges", "program": "VASP 6.6.1, with our DFT code for the band edges and the permittivity, and pydefect 0.10.1 for the correction"}, "notes": ["Charges from +1 to −1 were calculated, in a supercell of 48 atoms whose images lie 9.5 Å apart. There, at one mean-value k-point, away from Γ, VASP relaxed eleven defect structures with PBEsol, and then, with r²SCAN, the best at each charge that the defect held. A relaxation stops, often at its first step in the second functional, once it is predicted to gain under 4 meV more in the first or 8 meV in the second, and that gain is counted. One that runs out of steps may have up to 50 meV left. The size correction (after Kumagai and Oba) uses a static permittivity of 26 to 28 by axis.", "Only the nearest neighbours are listed, so longer bonds may be left out."], "caution": "Some of these results are doubtful; see the notes after them.", "structure": {"cell": {"a": 6.383, "b": 6.344, "c": 6.442, "beta": 113.64}, "sites": [["Ir", "4e", 0.2153, 0.008, 0.204], ["Sb", "4e", 0.3459, 0.6276, 0.1301], ["As", "4e", 0.1524, 0.136, 0.8226]], "relaxed_in": "r²SCAN", "starting_structure": "a calculated one from the Alexandria database"}, "values": {"host_band_gap_eV": 1.27, "stable_charges": null, "transition_levels": [{"charges": "+1/0", "above_valence_band_eV": null, "below_conduction_band_eV": null}], "formation_energy_with_fermi_level_at_valence_band_top_eV": {"+1": 0.09, "0": null}, "formation_energy_with_fermi_level_in_mid_gap_eV": 0.72, "growth_for_these_energies": {"favours_the_defect": "most", "chemical_potentials_from_elements_at_0_K_eV": {"Te": -0.7, "As": -0.83}, "in_equilibrium_with": ["solid IrSbTe from the Materials Project"]}, "unpaired_electrons": {"+1": 0, "0": 1}}, "ground_state": {"method": "r²SCAN", "program": "our DFT code", "energy_above_hull_meV_per_atom": 0, "magnetic_order": "none"}, "notes_on_the_results": {"notes": ["Aligned by the mean electrostatic potential, HSE06's valence-band top lies 0.18 eV below r²SCAN's, and its conduction-band bottom 0.14 eV above r²SCAN's, whose gap is 0.95 eV with the supercell's settings. These values leave out spin–orbit coupling, which narrows the ground state's gap by 0.05 eV. Unless it is said below, a deep level stays put while those edges move, so its depth changes by that edge's shift.", "At a charge of +1, it has 3 Ir at 2.56 Å and 1 Sb at 2.79 Å, where As had 3 Ir at 2.46 Å and 1 Sb at 2.66 Å. At a charge of −1, it has 3 Ir at 2.60 Å and 1 Sb at 2.80 Å, where As had 3 Ir at 2.46 Å and 1 Sb at 2.66 Å.", "The following capture's numbers are only for information, and aren't settled, since the energy of one of its two charges isn't. At a charge of −1 the defect can capture a hole from the valence-band top, which frees 0.69 eV. The atoms then move, by 4.1 amu^½ Å in mass-weighted distance, and give 0.26 eV to phonons, so the emission peaks at 0.43 eV. Of that relaxation, 0.02 eV is the correction for the cell's size, mostly for the ions' polarisation beyond it. The motion and its forces are only those within the cell. By the forces that set off that motion, the phonons' mean energy is 16 meV, and so the Huang–Rhys factor is 16. That makes the band 0.15 eV wide at half its height in the cold, and 0.28 eV at 300 K. The two states' parabolas cross 0.17 eV up, which is the classical barrier to capture without light. Any error in HSE06's gap passes into these energies. This capture is at the level (0/−1), 0.69 eV above the valence-band top and 0.59 eV below the conduction-band bottom. That isn't among the levels above, since the state at a charge of 0 misses being stable by 0.19 eV where it comes nearest. In that state, with one unpaired electron and 52% of the atoms' spin on two Ir, one Te and one As, it has 3 Ir at 2.58 Å and 1 Sb at 2.79 Å, where As had 3 Ir at 2.46 Å and 1 Sb at 2.66 Å.", "The charge 0 misses being stable by 0.19 eV. But its electron is taken to move with the conduction-band bottom from r²SCAN to HSE06, which adds 0.14 eV, while those at −1 aren't, in much the same structure. So it may be stable, and its energy and levels aren't settled. Whether a charge more negative than 0 is stable isn't known, since that turns on an energy that this method can't give.", "These numbers aren't settled, and are only for information. The charges that came out stable are +1 and −1. With the Fermi level at the valence-band top, the formation energy came out at 1.16 eV at a charge of 0 and 1.85 eV at −1. Counted from the valence-band top, the runs put the level (+1/−1) at 0.88 eV.", "The remaining notes are on the crystal's structure and ground state.", "Without spin–orbit coupling, a narrow gap in r²SCAN of a compound of Sb, Te, Hg or Tl can be too wide as well as too narrow."], "on_the_method": {"known_error": "Twenty donors' levels were 0.15 eV from measured ones on average, but the seven deeper than 0.1 eV were 0.4 off and the worst 1.4; formation energies were 0.5 eV off for Schottky and Frenkel pairs, nearly all in halides, and a like calculation of neutral oxygen vacancies was 0.8 eV off."}}, "run_times": {"this_property": ["Our DFT code, r²SCAN single point (12 atoms, 40 k-points): 13 s on 4 vCPUs (AMD EPYC).", "Our DFT code, HSE06 single point with band energies (12 atoms, 72 k-points, bands at 5 k-points): 4.0 min on 16 vCPUs (AMD EPYC).", "Our DFT code, r²SCAN single point with band energies (12 atoms, 80 k-points, bands at 4 k-points): 13 s on 4 vCPUs (AMD EPYC).", "Our DFT code, r²SCAN DFPT Γ-point phonons, permittivity and Born charges with their ground state (12 atoms, 96 k-points, 490-point k-mesh for the density and further k-points of its own for the field's response): 3.8 min on 16 vCPUs (AMD EPYC).", "pydefect, finite-size charge corrections, 11 runs: 1 to 2 s each on 4 vCPUs (AMD EPYC), summing to 21 s.", "Its runs, timed or not, include those on the perfect crystal, and any on an element, but not those behind its hull of competing phases."]}}